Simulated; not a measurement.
{"formula": "Na2YInO4", "space_group": "P2/m", "property": "Bader charges", "method": {"name": "r²SCAN, with Bader's analysis of the density", "program": "our DFT code", "known_error": "In our tests on over 100 crystals, our DFT code's and VASP's mean charges of an element differed by 0.01 e in the median, and by about 0.3 e at most, in perchlorates, where our DFT code's match a calculation with all the electrons."}, "notes": ["A Bader charge is not an oxidation state: in a salt it's usually smaller, and in an alloy it also counts how the atoms share the space.", "Our own script averages the atoms' charges, and gives any maximum of the density on a bond between two like atoms of a non-metal or metalloid to those atoms.", "The remaining notes are on the crystal's structure and ground state.", "The gap in r²SCAN is typically 20 to 30% too narrow, by our tests."], "structure": {"cell": {"a": 5.71, "b": 3.33, "c": 5.828, "beta": 109.32}, "sites": [["Na", "1a", 0, 0, 0], ["Na", "1e", 0.5, 0.5, 0], ["Y", "1f", 0, 0.5, 0.5], ["In", "1g", 0.5, 0, 0.5], ["O", "2m", 0.2423, 0, 0.7159], ["O", "2n", 0.2696, 0.5, 0.2847]], "relaxed_in": "r²SCAN", "starting_structure": "a calculated one from the Alexandria database"}, "values": {"mean_charges_e": {"Na": 0.87, "Y": 2.17, "In": 1.85, "O": -1.44}, "mean_basin_volumes_Å3": {"Na": 8.2, "Y": 12.1, "In": 12.3, "O": 15.9}}, "ground_state": {"method": "r²SCAN", "program": "our DFT code", "energy_above_hull_meV_per_atom": 33, "magnetic_order": "none"}, "run_times": {"this_property": ["Our DFT code, r²SCAN single point with Bader charges (8 atoms, 378 k-points): 22 s on 4 vCPUs (Intel Xeon)."]}}